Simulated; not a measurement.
{"formula": "Ga2SnO4", "space_group": "Ama2", "property": "effective masses", "method": {"name": "r²SCAN without spin–orbit coupling or phonons, as the bare bands' conductivity masses, averaged over each edge's carriers at 300 K", "program": "The DFT code and BoltzTraP2 26.3.1", "known_error": "In our tests against HSE06 with spin–orbit coupling, r²SCAN's mean masses were 8% off for the electrons of 12 semiconductors and 13% off for the holes of nine, which were mostly too light."}, "notes": ["A carrier's mass is the harmonic mean over directions.", "The distance to the next band is the least at one k-point, among the states within 0.1 eV of the edge.", "Coordinates of k are in the reciprocal axes of the conventional cell.", "The remaining notes are on the crystal's structure and ground state.", "The gap in r²SCAN is typically 20 to 30% too narrow, by our tests."], "caution": "Some of these results are doubtful; see the notes after them.", "structure": {"cell": {"a": 8.456, "b": 9.568, "c": 5.162}, "sites": [["Ga", "8c", 0.0514, 0.1704, 0], ["Sn", "4b", 0.25, 0.0469, 0.4752], ["O", "4a", 0, 0, 0.1324], ["O", "4b", 0.25, 0.1855, 0.158], ["O", "8c", 0.07, 0.1895, 0.647]], "relaxed_in": "r²SCAN", "starting_structure": "a calculated one, made by putting other elements into a structure from the Materials Project or the Crystallography Open Database and relaxing it with the learned potential PET-OMat"}, "values": {"electron_mass_mₑ": 0.96, "electron_masses_by_direction_mₑ": {"along c": 0.88, "along b": 0.9, "along a": 1.1}, "electron_density_of_states_mass_mₑ": 1.3, "effective_density_of_conduction_states_at_300_K_per_cm3": 3.8e+19, "conduction_bottom_at": "Γ", "distance_to_the_next_conduction_band_eV": 0.45, "hole_mass_mₑ": 2.9, "hole_masses_by_direction_mₑ": {"along b": 1.7, "along c": 2.4, "along a": 32}, "hole_density_of_states_mass_mₑ": 8.5, "effective_density_of_valence_states_at_300_K_per_cm3": 6.2e+20, "valence_top_at": "zone-boundary point k = (0, 0.5, 0.5)", "distance_to_the_next_valence_band_eV": 0.07}, "ground_state": {"method": "r²SCAN", "program": "dft", "energy_above_hull_meV_per_atom": 69, "magnetic_order": "none"}, "notes_on_the_results": {"notes": ["HSE06 puts the valence top at zone-boundary point k = (0.5, 0.5, 0.5), so the holes' masses may differ from these."]}, "run_times": {"this_property": ["r²SCAN single point with band energies, 2 runs (14 atoms, 48 k-points): 10 s (bands at 6 k-points) and 24 s (bands at 60 k-points) on 4 vCPUs (AMD EPYC).", "r²SCAN single point with band energies, 4 runs (14 atoms, 48 k-points): from 18 s (bands at 252 k-points) to 26 s (bands at 320 k-points) on 16 vCPUs (AMD EPYC), summing to 92 s.", "BoltzTraP2, band interpolation and Boltzmann transport (14 atoms, 4 bands, 569 irreducible k-points): 23 s on 4 vCPUs (AMD EPYC).", "Together these used 28 vCPU-minutes."]}}